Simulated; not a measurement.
{"step": "NH* + O* → OH* + N*", "face": "TaSi₂(10-12)", "about": "Part of a network of reactions for the thermal atomic layer deposition of TaSi2 on itself. The slab was cut from the crystal at rev-vdW-DF2's lattice (a = 4.800, c = 6.586 Å), and is 7.6 Å thick, with its lowest 52% of atoms held and Si outermost. In rev-vdW-DF2 it had the lowest surface energy of 24 endings of 6 low-index faces that aren't polar, each in its smallest cell, at chemical potentials midway between those of the film's equilibria with its two neighbouring solids. In rev-vdW-DF2's tests of this slab with Cl, CO and an adatom, a finer k-mesh than the energies' moved an energy of adsorption by up to 0.009 eV (0.6%), a wider cell (where the site was the same) by 0.01 eV (0.7%), and more held layers by 0.06 eV (3.8%), where the percentages are of those energies' mean size.", "method": "Plane-wave PAW DFT in our DFT code. rev-vdW-DF2 made the structures and vibrations, from starts that learned potentials proposed, and r²SCAN+rVV10, optB88-vdW and RPBE are single points on those structures. optB88-vdW is close kin to rev-vdW-DF2, so their agreement shows little, and RPBE has no dispersion, so it binds large fragments too weakly. A star marks what is adsorbed. Each fragment is alone in its cell on a clean face, where a film that grows is crowded and rough. Energies are electronic, with no zero-point energy unless they say so. The slab is Ta27Si60, with its lowest 45 atoms held, in a cell of 1.53 nm² by 22.5 Å, with a dipole correction. Its k-mesh is 2×2 shifted for structures and 3×3 shifted for energies, which are extrapolated from a Gaussian smearing of 0.2 eV. Each energy had a search for lower electronic states. rev-vdW-DF2's also tested for a magnet, and the other methods have spin only where it found one. Wavenumbers are with the slab held still, so by the reduced mass the stretch of a bond to one of its atoms is too low, by up to about half where that atom is much the lighter. Reactants and products are each at their lowest found, and apart, from runs that aren't among those timed here. Atoms count as bonded within 1.22 times the sum of their covalent radii plus 0.1 Å, and hollows of different stacking aren't told apart.", "search": "The learned potential PET-MAD began 18 scans and 40 guesses with the bonds half made, and refined the lowest, which it also tried at 24 other places. Another learned potential climbed from 32 copies of the lowest tops. DFT tried 2 of the lowest paths, and a lower one may exist. Moves between sites and conformers are taken to be faster than the step. One calculator jumped between all these structures, which is the likely cause of any warning on its trajectory's energy.", "known_errors": ["Against 15 barriers of small molecules on Ru, Rh, Ir and NiAl, derived from measurements (three are those of functionals that match molecular beams, one of them RPBE), the mean absolute error was 0.41 eV (46% of the mean size) in rev-vdW-DF2, 0.50 (55%) in r²SCAN+rVV10, 0.35 (39%) in optB88-vdW and 0.16 (18%) in RPBE. On average rev-vdW-DF2 put the 7 from the gas 0.56 eV (77%) too low, the 5 splittings on the surface 0.29 eV (31%) too low and the 3 recombinations 0.28 eV (22%) too high. In rev-vdW-DF2, 29 differences between them of over 0.2 eV (0.87 on average) were 58% off, and 86% had the right sign. So rev-vdW-DF2 missed our pass mark (0.2 eV and 25%, with differences under 50% off and 85% right in sign). RPBE met it. Trends between faces are barely tested. No measured case had a halogen, a precursor or a large ligand, or was on Mo or a silicide.", "A random 162 steps were searched again on PET-MAD alone, about three times as hard and from another seed. In rev-vdW-DF2 its top was over 0.1 eV lower (about 14% of a typical barrier) in 24, and that much higher in 11. Only 10 of the lower ones were converged saddles that lead to the products, and those were at most 0.5 eV lower.", "As a test of the program alone, VASP made r²SCAN+rVV10 single points on the same structures for 1099 steps of smaller fragments without spin. Its barriers differed from our DFT code's by a mean 0.004 eV (0.6% of their mean size), and by at most 0.03."], "outcome": "The top is a saddle that was converged on DFT's forces, with a negative curvature along its mode. DFT relaxations from its two sides gave the structures before and after it. Those could stop at 0.05 eV/Å, so either may be a shelf and no true minimum.", "top_above_the_reactants_eV": {"rev-vdW-DF2": 1.22, "r²SCAN+rVV10": 1.25, "optB88-vdW": 1.33, "RPBE": 1.19, "range": "0.14 eV, 11% of their mean size (0.11 eV without RPBE)"}, "reaction_energy_eV": {"rev-vdW-DF2": 0.95, "r²SCAN+rVV10": 0.93, "optB88-vdW": 1.04, "RPBE": 0.86, "range": "0.18 eV, 19% of their mean size (0.11 eV without RPBE)", "signs": "agree"}, "rates": {"about": "By transition-state theory, at kT/h over the highest in free energy of the top and the two sides, with no tunnelling, diffusion or count of equivalent paths. Where two fragments meet, a constant is per site, and is to be multiplied by both coverages. The adsorbate's atoms vibrate harmonically on a rigid slab, with imaginary modes and those under 50 cm⁻¹ raised to that, which understates the entropy of what is loosely bound.", "°C": [200, 300, 400], "forward": {"rev-vdW-DF2_zero_point_change_to_the_top_eV": -0.13, "rev-vdW-DF2_prefactor_over_the_top_at_300_°C_per_s": "8.6e+12", "log10_rate_constant_per_s": {"rev-vdW-DF2": [1.3, 3.4, 4.8], "r²SCAN+rVV10": [1.0, 3.1, 4.6], "optB88-vdW": [0.2, 2.4, 4.0], "RPBE": [1.7, 3.7, 5.1], "range": [1.5, 1.3, 1.1], "range_without_RPBE": [1.1, 1.0, 0.8]}}, "backward": {"rev-vdW-DF2_zero_point_change_to_the_top_eV": -0.12, "rev-vdW-DF2_prefactor_over_the_top_at_300_°C_per_s": "4.4e+12", "log10_rate_constant_per_s": {"rev-vdW-DF2": [11.1, 11.4, 11.6], "r²SCAN+rVV10": [10.5, 10.9, 11.2], "optB88-vdW": [10.9, 11.2, 11.4], "RPBE": [10.4, 10.8, 11.1], "range": [0.7, 0.6, 0.5], "range_without_RPBE": [0.6, 0.5, 0.4]}}}, "in_rev-vdW-DF2": {"apart": {"NH*": "N to 1 Si and 2 Ta", "O*": "O to 1 Si and 2 Ta", "N*": "N to 1 Si and 2 Ta", "OH*": "O to 1 Si and 1 Ta"}, "along_the_path": {"before": {"eV_against_the_top_on_the_structures_mesh": -0.88, "parting_N1–H2_Å": 1.03, "forming_H2–O3_Å": 2.25, "bonded": "N to 1 Si and 2 Ta; O to 1 Si and 1 Ta"}, "top": {"eV_against_the_top_on_the_structures_mesh": 0.0, "parting_N1–H2_Å": 1.4, "forming_H2–O3_Å": 1.17, "bonded": "N to 1 Si and 2 Ta; H to 1 Ta; O to 1 Si and 1 Ta"}, "after": {"eV_against_the_top_on_the_structures_mesh": -0.26, "parting_N1–H2_Å": 2.35, "forming_H2–O3_Å": 0.98, "bonded": "N to 1 Si and 2 Ta; O to 1 Si and 1 Ta"}}, "at_the_top": {"bonds_to_the_slab_Å": {"N1–Si(s)": [1.76], "N1–Ta(s)": [2.13, 2.15], "H2–Ta(s)": [2.26], "O3–Si(s)": [1.7], "O3–Ta(s)": [2.29]}, "own_bonds_Å": {"H2–O3": 1.17}, "bader_charge_e": -2.59, "bader_charges_e": {"N1": -1.75, "H2": 0.56, "O3": -1.4}, "work_function_eV": {"clean": 4.94, "with_it": 4.91}, "d_band_centre_of_the_bonded_atoms_when_clean_eV": 0.59, "largest_move_of_a_slab_atom_Å": 0.68, "wavenumbers_cm-1": "1214i 261 335 379 462 589 756 1127 1477", "structure_Å": "N1 0.00 0.00 -0.07; H2 0.86 0.85 0.63; O3 1.95 1.27 0.63; Ta(s) -1.15 1.05 -1.55; Ta(s) 1.82 -0.11 -1.18; Si(s) -1.18 -1.31 -0.12; Si(s) 2.64 2.45 -0.38"}}, "notes_on_the_results": {"doubts": ["NH* moves an atom of the slab by 0.77 Å, so it doesn't simply lie on the face as that was cut.", "O* moves an atom of the slab by 0.77 Å, so it doesn't simply lie on the face as that was cut.", "N* moves an atom of the slab by 0.77 Å, so it doesn't simply lie on the face as that was cut."]}, "run_times": ["a search for a fragment's poses with the learned potential PET-MAD (89 atoms): 117 s on 16 vCPUs (AMD EPYC).", "a search for a step's saddles with the learned potential PET-MAD (90 atoms): 376 s on 16 vCPUs (AMD EPYC).", "rev-vdW-DF2 search for a saddle and its ends in our DFT code, with the learned potential PET-MAD choosing the steps (90 atoms): 575 s on 16 vCPUs (AMD EPYC).", "rev-vdW-DF2 relaxation of a slab in our DFT code (87 atoms): 36 s on 16 vCPUs (AMD EPYC).", "rev-vdW-DF2 single point on a slab in our DFT code, with a search for lower electronic states, 3 runs (87 to 90 atoms): 24 to 559 s each on 16 vCPUs (AMD EPYC, Intel Xeon).", "r²SCAN+rVV10 single point on a slab in our DFT code, with a search for lower electronic states, 2 runs (87 to 90 atoms): 109 to 193 s each on 16 vCPUs (AMD EPYC).", "optB88-vdW single point on a slab in our DFT code, with a search for lower electronic states, 2 runs (87 to 90 atoms): 45 to 56 s each on 16 vCPUs (AMD EPYC).", "RPBE single point on a slab in our DFT code, with a search for lower electronic states, 2 runs (87 to 90 atoms): 39 to 47 s each on 16 vCPUs (AMD EPYC).", "searches for saddles and their ends with a learned potential, and not DFT (90 atoms): 6 s on one shared H100.", "rev-vdW-DF2 force constants of an adsorbate by finite differences in our DFT code (90 atoms): 325 s on 16 vCPUs (AMD EPYC)."]}